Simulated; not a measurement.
{"formula": "Li3MnV(PO4)2F2", "space_group": "P-1", "property": "effective masses", "method": {"name": "r²SCAN+U without spin–orbit coupling or phonons, as the bare bands' conductivity masses, averaged over each edge's carriers at 300 K", "program": "The DFT code and BoltzTraP2 26.3.1"}, "notes": ["A carrier's mass is the harmonic mean over directions.", "The distance to the next band is the least at one k-point, among the states within 0.1 eV of the edge.", "The moments are held in their order, which a real crystal may have lost at 300 K. Another order, even of nearly the same energy, can halve or double a heavy mass.", "Values are capped at 50 mₑ. A heavier mass is only rough, and the interpolation's noise can make it far too light.", "These masses can depend strongly on the U, and with the same U two codes differed by a quarter in one of our tests. Real carriers in such a crystal may hop as small polarons, which are left out.", "The remaining notes are on the crystal's structure and ground state.", "In our tests on oxides, the gap in r²SCAN with a U missed measured ones by 0.5 eV on average, and was about as often too wide as too narrow.", "r²SCAN+U can choose the wrong magnetic order, or give one to a crystal that really has none."], "caution": "Some of these results are doubtful; see the notes after them.", "values": {"electron_mass_mₑ": 5.2, "electron_masses_by_direction_mₑ": {"along a": 1.8, "at 18° from the normal to the ac plane": "over 50", "at 14° from [01−1]": "over 50"}, "electron_density_of_states_mass_mₑ": 9.0, "effective_density_of_conduction_states_at_300_K_per_cm3": 6.7e+20, "distance_to_the_next_conduction_band_of_its_spin_eV": 1.29, "hole_mass_mₑ": 19, "hole_masses_by_direction_mₑ": {"at 29° from [111]": 7.4, "at 10° from [1−10]": "over 50", "at 10° from c": "over 50"}, "hole_density_of_states_mass_mₑ": 17, "effective_density_of_valence_states_at_300_K_per_cm3": 1.8e+21, "distance_to_the_next_valence_band_of_its_spin_eV": 0.28}, "structure": {"cell": {"a": 5.201, "b": 5.344, "c": 7.325, "alpha": 107.56, "beta": 107.47, "gamma": 96.55}, "sites": [["Li", "1a", 0, 0, 0], ["Li", "2i", 0.2467, 0.4088, 0.3534], ["Mn", "1d", 0.5, 0, 0], ["V", "1f", 0.5, 0, 0.5], ["P", "2i", 0.155, 0.3596, 0.739], ["O", "2i", 0.1422, 0.7607, 0.4254], ["O", "2i", 0.1546, 0.6571, 0.8357], ["O", "2i", 0.2169, 0.2167, 0.8919], ["O", "2i", 0.3641, 0.3324, 0.6218], ["F", "2i", 0.3434, 0.085, 0.2439]], "relaxed_in": "r²SCAN+U (U = 1.7 eV on Mn and 1 eV on V)", "starting_structure": "a calculated one from the Alexandria database"}, "ground_state": {"method": "r²SCAN+U", "program": "dft", "energy_above_hull_meV_per_atom": 36, "magnetic_order": "antiferromagnetic"}, "notes_on_the_results": {"notes": ["Electrons: 1.77 mₑ along a, 120 at 18° from the normal to the ac plane and 6400 at 14° from [01−1], with a harmonic mean of 5.23. Their density-of-states mass, with all bands and valleys, is 8.97 mₑ. At the edge's own wavevector, the next band of its spin lies 1.33 eV higher. Among the states within 0.1 eV of the edge, that vertical distance falls to about 1.29 eV.", "Holes: 7.43 mₑ at 29° from [111], 59 at 10° from [1−10] and 95 at 10° from c, with a harmonic mean of 18.5. Their density-of-states mass, with all bands and valleys, is 17.0 mₑ. At the edge's own wavevector, the next band of its spin lies 0.36 eV lower. Among the states within 0.1 eV of the edge, that vertical distance falls to about 0.28 eV.", "The gap of these bands, 1.34 eV, is well under HSE06's, 2.75, but HSE06 can overstate the gaps of such compounds, so either may be the nearer.", "The magnetic cell is twice as large as the crystal's primitive cell. That folds the bands, so the next band can be the same one, brought from another wavevector."], "on_the_method": {"known_error": "We have no test on magnets or on bands as narrow as its electrons' and holes', whose masses depend strongly on the functional and the U, and whose real carriers often hop as small polarons."}}, "run_times": {"this_property": ["r²SCAN+U single point with band energies, 4 runs (34 atoms, 120 k-points, spin-polarised): from 90 s (bands at 300 k-points) to 2.2 min (bands at 320 k-points) on 16 vCPUs (Intel Xeon), summing to 7.5 min.", "BoltzTraP2, band interpolation and Boltzmann transport (34 atoms, 6 bands, 354 irreducible k-points): 4 s on 4 vCPUs (Intel Xeon).", "Together these used 2.0 vCPU-hours."]}}